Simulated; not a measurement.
{"film": "amorphous In–Zn oxide (In:Zn = 1:1)", "defect": "two H in an oxygen vacancy", "method": "Plane-wave PAW DFT in VASP 6.6.1, with the potentials In_d, Ga_d_GW, Zn, O and H, at 450 eV, in a periodic amorphous cell of about 72 metal atoms, made self-consistent at the one k-point (¼, ¼, ¼). Each run begins with a rough one in PBEsol, which in a charged cell gives a BRMIX warning, as it starts from neutral atoms. Every run is a single point at a structure that r²SCAN relaxed in our DFT code, in a cell that a learned potential had quenched. A defect's structure is a minimum from a search about one site. It needn't be the lowest there, nor its charge the stable one. The cell has one defect for about 100 O, and a uniform background cancels any charge. Its O are matched to the perfect film's by the least movement, which also names any vacant site, and a distance from the defect is from the nearest of that site and its H. r²SCAN and LAK are meta-GGAs, and HSE06 is a screened hybrid. A shift is a core electron's binding energy, as XPS sees it, less its element's mean in the perfect cell. An initial-state shift has no hole, and is that of the depth of r²SCAN's 1s level, for the metals too. A shift with the hole comes from the cost in total energy of taking an electron from one atom's O 1s, In 3d, Ga 2p or Zn 2p shell and out of the cell, while the valence electrons relax, without spin, and the atoms and the other core electrons are held. That cost less the 1s level's depth is set against its mean over eight O, or two atoms of that metal, drawn at random from the perfect cell, and the difference is added to the initial-state shift. A defect's cell is aligned with the perfect one on the levels of the half of the atoms that lie furthest from the defect. The atoms described are any hydroxyl's O, the nearest metal to any H on metal and, where electrons are trapped, the nearby metal or pair of metals whose spheres gain most s electrons in r²SCAN. Beside an H, those must also match the metals that hold the electrons in our DFT code. If that leaves no O or no metal, the most changed one is added, which is that within 4 Å whose 1s level the defect moves most, up or down. In, Ga and Zn count as bonded to O within 2.65, 2.35 and 2.5 Å, and to H within 2.45, 2.2 and 2.25, and H to O within 1.3.", "film's_making": "The film is modelled by 7 cubic, periodic and stoichiometric cells of 162 atoms, with no surface and no hydrogen of their own. A learned potential cooled each from a melt, at 10 K/ps from 1,900 to 700 K, at no pressure. 5 more of this film's cells were dropped for beginning to crystallise. r²SCAN relaxed the cells to zero pressure, though a cube keeps a shear stress of about 1 GPa, and aged them: it put a vacancy (neutral, and +2) or a proton at each O, or a hydride beside each metal atom, relaxed, undid that and relaxed again, and kept any form that was over 0.04 eV lower with no O–O or metal–metal bond. A wider search can still find lower ones. A sputtered or ALD film isn't made so, and its structure may differ.", "known_errors": "An initial-state shift can have the wrong sign beside a defect: in our first 450 or so defects, r²SCAN's hole added 0.4 to 1.0 eV at a hydroxyl, and took 0.3 to 1.0 eV from a metal with trapped electrons, 0.2 ± 0.1 from a hydride's metal and 0.1 ± 0.2 from an O beside a vacancy. Beside a charged defect that was alone, with no free carriers, the shifts would be roughly 0.2 eV higher for each positive charge and lower for each negative one, which can be 100% of them, and that isn't added. The few drawn atoms leave the zero of the shifts with a hole unsure by about 0.04 eV, or 8% of a shift of 0.5 eV. In five defects' cells, a cutoff of 600 eV or four k-points moved r²SCAN's shifts by at most 0.01 eV, or 2% of their mean size. Between gases, such shifts were within about 5% of those of PySCF with all electrons, though each metal had only two or three gases. No larger cell was tried, and no second code has repeated a film.", "lab_check": "Against hydroxyls' measured O 1s shifts in eight crystalline hydroxides and oxyhydroxides, r²SCAN's were 14% (0.16 eV) off on average, mostly too small, which passes our bar of 25%. LAK's and HSE06's were 12% off. In amorphous InGaZnO₄, ZnGa₂O₄ and ZnAl₂O₄, seven separations of O 1s from a metal's line, less the same in that metal's own oxide, were 92% (0.23 eV) off in r²SCAN, which misses that bar, though the sources themselves scatter by 0.1 to 0.3 eV. The shifts of metal–metal bonds in GaSe and InSe had the right sign and were 33% too small, but are too few for a test. No shift at a vacancy or a hydride was checked.", "series": "XPS shifts: pairs of H in oxygen vacancies in amorphous In–Zn oxide (In:Zn = 1:1)", "cell": {"name": "cell 4, site 126", "atoms_with_no_defect": "In36 Zn36 O90", "side_Å": 12.76, "film's_density_g/cm³": 6.32}, "charge": "0", "hydrogen_is": "two H on metals", "metals_about_the_vacant_site_in_the_perfect_film": "In4", "atoms_within_4_Å_of_the_defect_or_described_below,_by_their_numbers_in_this_cell,_xyz_in_Å": "the vacant site: 1.53 1.39 0.08; H 161: 0.00 0.00 0.00; H 162: 1.57 1.89 -0.22; In 7: 0.04 1.21 -1.37; In 17: 3.43 2.22 -0.04; In 29: -0.87 -0.80 1.59; In 8: 0.57 2.99 1.49; O 101: -1.42 -1.96 -0.33; O 108: 2.60 2.51 2.02; In 18: 2.15 0.43 2.33; O 112: 0.05 1.09 2.29; O 102: 1.19 -0.56 -2.21; In 10: 0.57 -2.30 -1.01; O 123: -0.98 2.81 0.03; O 93: 3.84 0.36 1.12; O 84: 0.77 2.55 -2.75; O 133: 3.76 1.22 -1.99; O 113: 3.20 4.17 -0.94; O 105: 1.04 -1.36 2.34; O 141: -2.75 0.14 1.01; O 95: -1.91 0.76 -2.18; O 122: 2.52 -1.89 -0.08; O 92: 1.05 4.92 1.03; Zn 51: 2.55 2.18 -3.41; In 34: -3.23 -0.58 -0.88; Zn 38: -2.62 2.07 0.99; In 31: 3.44 -0.98 -1.71; In 14: 1.33 5.58 -0.88; O 115: 0.59 -3.82 0.50", "about_this_form": ["The film doesn't go back once this defect is undone, so its changes include a lasting rearrangement."], "atoms": [{"line": "O 1s of atom 141", "is": "the most changed O within 4 Å", "neighbours_(and_how_many_O_each_metal_has)": "Zn at 1.94 Å (4 O), In at 2.08 Å (6 O), In at 2.17 Å (6 O), In at 2.18 Å (5 O)", "from_the_defect_Å": 2.93, "in_the_perfect_film": "Zn at 1.93 Å (4 O), In at 2.13 Å (6 O), In at 2.15 Å (6 O), In at 2.19 Å (6 O)", "moved_from_there_Å": 0.12, "initial-state_shift_in_r²SCAN_eV": 0.3, "of_which_the_change_from_the_perfect_film_eV": 0.53, "shift_with_the_hole_eV": {"r²SCAN": 0.42, "LAK": 0.41, "HSE06": 0.44}}, {"line": "In 3d of atom 7", "is": "the nearest metal to an H on metal", "neighbours": "O at 2.06, 2.16, 2.27 and 2.36 Å; H at 1.83 and 2.04 Å; nearest metal Zn at 3.38 Å", "from_the_defect_Å": 1.83, "in_the_perfect_film": "O at 2.08, 2.10, 2.16, 2.25, 2.28 and 2.41 Å; nearest metal In at 3.36 Å", "moved_from_there_Å": 0.07, "initial-state_shift_in_r²SCAN_eV": 0.23, "of_which_the_change_from_the_perfect_film_eV": 0.55, "shift_with_the_hole_eV": {"r²SCAN": -0.02, "LAK": -0.03, "HSE06": -0.05}}, {"line": "In 3d of atom 17", "is": "the nearest metal to an H on metal", "neighbours": "O at 2.16, 2.20, 2.22, 2.23 and 2.23 Å; H at 1.90 Å; nearest metal In at 3.19 Å", "from_the_defect_Å": 1.9, "in_the_perfect_film": "O at 2.09, 2.14, 2.20, 2.25, 2.26 and 2.32 Å; nearest metal In at 3.11 Å", "moved_from_there_Å": 0.07, "initial-state_shift_in_r²SCAN_eV": 0.27, "of_which_the_change_from_the_perfect_film_eV": 0.24, "shift_with_the_hole_eV": {"r²SCAN": 0.13, "LAK": 0.15, "HSE06": 0.09}}], "other_atoms_within_4_Å": {"columns": "the atom (and its neighbours), its distance from the defect in Å, its initial-state shift in r²SCAN, and the change in that from the perfect film, in eV", "rows": ["In 29 (5 O and 1 H, was 6 O) 1.98 0.37 0.34", "In 8 (5 O and 1 H, was 6 O) 2.27 -0.45 0.39", "O 101 (In3Zn, was In4) 2.44 -0.03 0.09", "O 108 (In3Zn) 2.48 -0.07 0.44", "In 18 (5 O, was 6 O) 2.53 0.04 0.31", "O 112 (In4) 2.54 -0.26 0.39", "O 102 (In4) 2.57 0.06 0.10", "In 10 (5 O) 2.57 -0.10 0.05", "O 123 (In3Zn) 2.72 0.05 0.32", "O 93 (In3, was In4) 2.74 -0.18 0.07", "O 84 (In2Zn) 2.74 -0.23 0.13", "O 133 (In3Zn) 2.89 0.34 -0.01", "O 113 (In2Zn2) 2.90 0.14 -0.10", "O 105 (In2Zn2) 2.90 -0.10 0.17", "O 95 (In4) 2.99 0.42 0.20", "O 122 (In3) 3.15 -0.63 -0.39", "O 92 (In3) 3.32 -0.44 -0.01", "Zn 51 (4 O) 3.35 -0.09 0.00", "In 34 (6 O) 3.39 0.10 0.31", "Zn 38 (4 O) 3.48 -0.10 0.22", "In 31 (6 O, was 5 O) 3.53 0.12 -0.12", "In 14 (5 O) 3.76 0.10 -0.03", "O 115 (In2Zn2, was InZn2) 3.90 -0.59 -0.08"]}, "initial-state_shifts_in_r²SCAN_of_the_cell's_89_O": {"mean_change_from_the_perfect_film_of_the_15_within_4_Å_eV": 0.12, "greatest_eV": {"here": 0.72, "at_the_same_sites_in_the_perfect_film": 0.66}, "number_over_+0.8_eV": {"here": 0, "at_the_same_sites_in_the_perfect_film": 0}}, "mean_seconds_for_one_hole_on_16_vCPUs,_with_the_last_two_starting_from_r²SCAN's_orbitals": {"the start in PBEsol": 183, "r²SCAN": 438, "LAK": 440, "HSE06": 1902}, "run_times": ["r²SCAN ground state, with core levels and field gradients, in VASP, 2 runs (162 to 163 atoms): 439 to 587 s each on 16 vCPUs (AMD EPYC, Intel Xeon).", "single points with a core hole in r²SCAN, then LAK, then HSE06, in VASP, 3 runs (163 atoms): 2,139 to 3,684 s each on 16 vCPUs (AMD EPYC).", "LAK ground state, with core levels and field gradients, in VASP (163 atoms): 825 s on 16 vCPUs (Intel Xeon).", "HSE06 ground state, with core levels and field gradients, in VASP (163 atoms): 3,337 s on 16 vCPUs (Intel Xeon)."]}